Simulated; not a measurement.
{"material": "amorphous SiO₂/largely crystalline HfO₂ with an oxide layer of 75% V and 25% Ca", "family": "dipole layers between amorphous silica and largely crystalline hafnia", "design": {"dopant": "Ca", "codopant": "V", "share": 75}, "added_cations_1e14_per_cm2": {"Ca": 1.81, "V": 5.44}, "method": "Learned potentials made this structure. NEP89 quenched the two films, and PET-MAD relaxed them, and then, with every mass set to 25 u, melted the middle of the stack at 5000 K, held it at 3200 K for 4.5 ps, cooled it to 1400 K in 9 ps and then to 100 K, and relaxed it. r²SCAN at 500 eV (PAW, Γ point, dipole correction) then relaxed it for up to 12 steps, towards 0.12 eV/Å. Atoms tagged 0 stayed where the potentials put them, and those tagged 2 moved as one body. The undoped stacks' and crystalline oxides' values were calculated beforehand in the DFT code, with the same PAW files. A threshold shift is the vacuum step of a blank, which is the same stack with a layer of HfO₂, less this stack's.", "check_against_measurements": "This method missed its check: for six elements, differences between mean shifts were 0.32 V off, where 0.25 was allowed and predicting no change gives 0.44. That supports a large change's direction, and not its size. The other quantities are unchecked. No measured shift was compared for Ca. No measured shift was compared for V.", "limits": "There is no silicon channel, gate metal or fixed charge, and the layer was put at the interface by hand. The potentials have no explicit long-range electrostatics. PET-MAD's energies favour large dipoles more than r²SCAN's do, so it probably exaggerates differences between layers. The slab's free faces can set its gap. The melt's height is fixed by an assumed volume for each oxide, which the added thickness mostly repeats.", "note": "This is one small glass. Its step scatters from glass to glass by 0.6 to 1.2 V, depending on the layer, so only the mean of many is a prediction. A state's shares are as the DFT code divides it among the atoms, and another division would give other shares.", "zero_of_the_shifts": "The blank only adds HfO₂ to HfO₂, which should shift nothing, yet its vacuum step lies 0.26 ± 0.05 V from that of the stack with no layer, for an unknown cause. So the zero of these shifts is unsure by about that much, and those from the blank were mostly more negative than the measured ones.", "threshold_shift_of_all_cells_V": {"mean": -0.392, "standard_error": 0.072, "cells": 125, "mean_from_the_stack_with_no_layer": -0.116}, "r2SCAN": {"vacuum_step_hafnia_less_silica_eV": -1.371, "slab_gap_eV": 1.542, "highest_filled_state_shares": {"O": 0.94, "Si": 0.03, "Hf": 0.0, "Ca": 0.02, "V": 0.01}, "lowest_empty_state_shares": {"O": 0.26, "Si": 0.0, "Hf": 0.01, "Ca": 0.0, "V": 0.73}, "threshold_shift_V": -0.274, "largest_force_left_eV_per_angstrom": 0.107, "dopants": {"Ca": {"effective_coordination_number": 3.81, "oxygen_bond_angstrom": 2.263, "share_of_its_oxygens_on_Si": 0.33, "share_of_its_oxygens_on_Hf": 0.22}, "V": {"effective_coordination_number": 3.88, "oxygen_bond_angstrom": 1.728, "share_of_its_oxygens_on_Si": 0.2, "share_of_its_oxygens_on_Hf": 0.4}}, "Si_O_Si_bridges": 45, "oxygens_on_one_Si": 6, "O_O_bonds": 0}, "structure_from_the_learned_potentials": {"cell_angstrom": [10.5, 10.5, 30.0], "elements": "O O O O O O Si Si Si O O O Si O Si Si Si Si O O O O O Si O O O Si O O Si O O O Si O O O Si O O Si O O O O O Si Si O Si O O O O O Si O O Si O Si O Si Si Si O O Si O O O O Hf Hf O Hf Hf O O Hf O O O Hf O O O O O O O Hf O Hf O O O O O Hf Hf O O O Hf Hf Hf O Hf O Hf O O O Hf O Hf O O O O O Hf O O O O O Hf O O Hf O Hf O O O Hf O O Hf Hf O O O O Ca O V O V O O Ca V O O V O O O O O V O O O V", "tags": "1100110000001101000110000111010110110110110000010000101110000101010101111222211212222121212221212122212221121111211212122121111222121111111122121111111111111111111111111", "positions_angstrom": [[0.68, 5.768, 12.239], [1.5, 3.518, 11.251], [2.245, 6.961, 6.142], [9.739, 0.756, 5.355], [6.643, 3.236, 16.505], [7.006, 10.344, 10.414], [4.377, 3.445, 6.923], [8.325, 4.834, 6.704], [2.793, 5.748, 7.07], [3.972, 4.904, 6.291], [1.731, 2.239, 8.994], [9.006, 8.667, 5.683], [1.025, 10.028, 11.443], [4.578, 2.779, 14.38], [6.05, 4.673, 8.932], [7.301, 0.494, 11.864], [5.438, 9.182, 6.76], [8.047, 7.608, 6.48], [8.058, 1.578, 7.126], [0.722, 1.101, 11.25], [3.814, 7.987, 10.405], [2.16, 9.079, 7.893], [0.265, 2.458, 6.932], [9.608, 6.411, 8.715], [4.755, 3.789, 8.484], [7.133, 3.893, 9.953], [2.243, 5.687, 17.146], [9.236, 8.77, 13.138], [3.973, 8.956, 6.084], [8.56, 5.234, 17.07], [6.451, 1.424, 7.004], [7.965, 1.969, 11.682], [3.014, 5.583, 10.847], [10.213, 9.863, 7.562], [9.599, 5.915, 11.844], [9.736, 2.943, 10.039], [1.187, 9.284, 5.485], [5.465, 5.947, 9.741], [3.359, 3.946, 14.63], [9.506, 5.06, 7.816], [9.433, 6.176, 10.264], [2.016, 4.88, 11.892], [5.422, 9.258, 8.403], [1.712, 4.614, 7.542], [3.032, 2.526, 6.81], [6.487, 8.022, 6.353], [5.645, 2.652, 6.292], [3.919, 6.502, 9.875], [9.346, 2.083, 6.266], [3.34, 6.514, 8.383], [2.411, 8.58, 6.357], [6.914, 4.845, 7.551], [4.883, 8.682, 12.666], [8.411, 7.38, 8.089], [8.981, 7.225, 12.605], [0.113, 9.356, 12.576], [0.772, 2.427, 10.338], [0.404, 7.352, 8.486], [8.251, 6.157, 5.767], [1.647, 2.975, 7.564], [6.047, 0.08, 6.2], [3.988, 9.198, 11.466], [5.942, 1.275, 8.537], [8.372, 3.345, 10.886], [10.173, 9.781, 5.942], [5.687, 10.46, 9.459], [8.738, 3.546, 5.782], [4.48, 10.467, 10.518], [0.667, 8.96, 8.506], [8.559, 0.025, 17.007], [2.518, 9.725, 11.921], [0.597, 9.384, 10.032], [2.102, 6.932, 20.738], [2.036, 4.481, 23.112], [9.034, 4.475, 23.118], [0.285, 0.34, 22.821], [0.29, 7.064, 24.214], [7.297, 8.085, 20.533], [5.443, 9.476, 20.968], [7.288, 5.59, 22.834], [8.988, 5.568, 19.191], [7.288, 0.341, 22.827], [5.539, 5.921, 24.645], [0.269, 3.061, 22.63], [3.786, 1.812, 24.213], [3.776, 4.202, 19.116], [2.035, 0.672, 24.63], [4.012, 5.356, 15.303], [5.533, 3.109, 24.598], [2.108, 9.473, 20.932], [2.045, 8.364, 24.577], [3.804, 8.314, 22.625], [0.281, 1.813, 24.212], [6.788, 8.494, 15.872], [3.794, 7.066, 24.213], [9.032, 6.953, 20.753], [9.04, 8.362, 24.59], [9.019, 1.645, 20.511], [2.041, 5.925, 24.636], [2.028, 3.111, 24.58], [5.54, 9.726, 23.109], [0.284, 8.032, 20.503], [9.036, 0.666, 24.638], [3.789, 0.341, 22.819], [5.544, 8.363, 24.588], [9.122, 0.09, 19.144], [5.501, 0.204, 19.31], [5.539, 4.476, 23.121], [3.852, 7.946, 16.297], [3.782, 2.798, 20.529], [1.967, 1.677, 20.743], [5.551, 5.472, 19.421], [5.531, 0.666, 24.636], [6.76, 1.114, 15.201], [1.976, 4.196, 20.971], [7.284, 1.812, 24.22], [5.666, 1.701, 20.661], [9.035, 9.726, 23.111], [0.378, 4.1, 18.883], [9.043, 5.919, 24.642], [3.794, 3.062, 22.632], [5.278, 0.127, 17.231], [3.792, 5.588, 22.828], [2.049, 0.222, 19.269], [7.261, 9.576, 19.162], [3.764, 1.379, 19.079], [5.545, 4.182, 21.029], [9.027, 3.11, 24.596], [7.282, 3.059, 22.635], [2.038, 9.73, 23.105], [9.083, 9.456, 20.93], [0.286, 5.587, 22.828], [3.788, 8.088, 20.495], [0.382, 1.423, 18.745], [0.278, 2.804, 20.451], [9.077, 4.222, 20.886], [8.977, 7.886, 17.364], [3.826, 9.352, 18.893], [2.016, 5.463, 19.324], [5.468, 6.954, 20.808], [0.284, 8.312, 22.628], [7.292, 7.066, 24.22], [7.335, 2.863, 20.502], [7.294, 8.311, 22.63], [8.092, 9.86, 12.701], [2.904, 4.528, 13.188], [4.284, 10.435, 14.93], [0.738, 2.925, 16.961], [7.236, 6.676, 19.085], [3.945, 9.832, 16.603], [5.91, 0.84, 12.731], [5.347, 1.208, 14.316], [9.318, 8.723, 14.74], [6.905, 5.567, 14.948], [5.526, 7.48, 14.326], [3.766, 6.276, 16.845], [0.297, 6.582, 19.038], [7.309, 1.586, 18.562], [8.371, 8.878, 16.253], [7.212, 4.214, 19.074], [2.239, 3.287, 15.494], [8.784, 4.498, 12.002], [9.053, 2.459, 16.516], [5.526, 5.661, 17.294], [7.624, 1.776, 16.8], [0.332, 9.43, 19.032], [3.815, 6.681, 18.796], [2.512, 0.041, 17.038], [7.007, 4.976, 16.458]]}, "structure_after_r2SCAN": {"cell_angstrom": [10.5, 10.5, 30.0], "elements": "O O O O O O Si Si Si O O O Si O Si Si Si Si O O O O O Si O O O Si O O Si O O O Si O O O Si O O Si O O O O O Si Si O Si O O O O O Si O O Si O Si O Si Si Si O O Si O O O O Hf Hf O Hf Hf O O Hf O O O Hf O O O O O O O Hf O Hf O O O O O Hf Hf O O O Hf Hf Hf O Hf O Hf O O O Hf O Hf O O O O O Hf O O O O O Hf O O Hf O Hf O O O Hf O O Hf Hf O O O O Ca O V O V O O Ca V O O V O O O O O V O O O V", "tags": "1100110000001101000110000111010110110110110000010000101110000101010101111222211212222121212221212122212221121111211212122121111222121111111122121111111111111111111111111", "positions_angstrom": [[0.626, 5.845, 12.194], [1.511, 3.562, 11.266], [2.245, 6.961, 6.142], [9.739, 0.756, 5.355], [6.575, 3.565, 16.4], [6.959, 10.364, 10.43], [4.377, 3.445, 6.923], [8.325, 4.834, 6.704], [2.793, 5.748, 7.07], [3.972, 4.904, 6.291], [1.731, 2.239, 8.994], [9.006, 8.667, 5.683], [0.991, 10.065, 11.425], [4.622, 3.14, 14.265], [6.05, 4.673, 8.932], [7.267, 0.566, 11.849], [5.438, 9.182, 6.76], [8.047, 7.608, 6.48], [8.058, 1.578, 7.126], [0.728, 1.144, 11.244], [3.865, 8.005, 10.424], [2.16, 9.079, 7.893], [0.265, 2.458, 6.932], [9.608, 6.411, 8.715], [4.755, 3.789, 8.484], [7.138, 3.904, 9.953], [2.171, 6.032, 17.058], [9.178, 8.849, 13.134], [3.973, 8.956, 6.084], [8.493, 5.583, 17.025], [6.451, 1.424, 7.004], [8.022, 1.992, 11.653], [2.979, 5.636, 10.824], [10.213, 9.863, 7.562], [9.542, 5.981, 11.84], [9.764, 3.021, 10.04], [1.187, 9.284, 5.485], [5.458, 5.939, 9.75], [3.381, 4.243, 14.641], [9.506, 5.06, 7.816], [9.376, 6.207, 10.256], [1.968, 4.966, 11.872], [5.422, 9.258, 8.403], [1.712, 4.614, 7.542], [3.032, 2.526, 6.81], [6.487, 8.022, 6.353], [5.645, 2.652, 6.292], [3.926, 6.526, 9.87], [9.346, 2.083, 6.266], [3.34, 6.514, 8.383], [2.411, 8.58, 6.357], [6.914, 4.845, 7.551], [4.882, 8.871, 12.66], [8.411, 7.38, 8.089], [8.932, 7.3, 12.599], [0.045, 9.431, 12.55], [0.789, 2.475, 10.342], [0.404, 7.352, 8.486], [8.251, 6.157, 5.767], [1.647, 2.975, 7.564], [6.047, 0.08, 6.2], [3.962, 9.262, 11.441], [5.942, 1.275, 8.537], [8.388, 3.389, 10.88], [10.173, 9.781, 5.942], [5.658, 10.471, 9.45], [8.738, 3.546, 5.782], [4.414, 10.518, 10.464], [0.667, 8.96, 8.506], [8.461, 0.343, 16.9], [2.473, 9.718, 11.898], [0.572, 9.411, 10.02], [2.022, 7.288, 20.652], [1.942, 4.851, 23.037], [8.939, 4.845, 23.043], [0.19, 0.71, 22.746], [0.196, 7.435, 24.138], [7.196, 8.468, 20.458], [5.359, 9.847, 20.891], [7.193, 5.96, 22.758], [8.896, 5.952, 19.121], [7.193, 0.711, 22.752], [5.445, 6.291, 24.57], [0.175, 3.432, 22.554], [3.692, 2.182, 24.138], [3.691, 4.592, 19.041], [1.94, 1.042, 24.555], [3.988, 5.692, 15.242], [5.439, 3.479, 24.523], [1.988, 9.834, 20.874], [1.95, 8.735, 24.502], [3.709, 8.684, 22.55], [0.186, 2.183, 24.137], [6.735, 8.749, 15.792], [3.7, 7.437, 24.138], [8.938, 7.336, 20.675], [8.946, 8.732, 24.515], [8.912, 2.015, 20.396], [1.946, 6.295, 24.561], [1.934, 3.482, 24.504], [5.446, 10.097, 23.034], [0.197, 8.403, 20.432], [8.942, 1.037, 24.563], [3.695, 0.711, 22.744], [5.45, 8.733, 24.513], [9.042, 0.444, 19.052], [5.379, 0.552, 19.214], [5.445, 4.846, 23.046], [3.768, 8.302, 16.17], [3.696, 3.168, 20.441], [1.886, 2.042, 20.666], [5.466, 5.842, 19.347], [5.437, 1.036, 24.561], [6.654, 1.405, 15.151], [1.881, 4.564, 20.886], [7.189, 2.183, 24.145], [5.571, 2.061, 20.554], [8.941, 10.096, 23.036], [0.313, 4.458, 18.798], [8.948, 6.289, 24.567], [3.7, 3.432, 22.557], [5.159, 0.33, 17.122], [3.697, 5.959, 22.753], [1.963, 0.582, 19.205], [7.164, 9.96, 19.087], [3.668, 1.769, 18.962], [5.452, 4.545, 20.947], [8.933, 3.48, 24.521], [7.188, 3.43, 22.56], [1.944, 10.101, 23.03], [8.993, 9.832, 20.842], [0.192, 5.958, 22.752], [3.692, 8.453, 20.451], [0.296, 1.785, 18.671], [0.186, 3.166, 20.373], [8.986, 4.588, 20.799], [8.848, 8.242, 17.403], [3.695, 9.733, 18.886], [1.917, 5.824, 19.244], [5.364, 7.315, 20.737], [0.19, 8.682, 22.552], [7.198, 7.437, 24.145], [7.233, 3.229, 20.426], [7.199, 8.681, 22.555], [8.012, 9.933, 12.728], [2.803, 4.729, 13.216], [4.125, 10.88, 14.793], [0.689, 3.259, 16.891], [7.136, 7.045, 19.031], [3.802, 10.163, 16.431], [5.878, 1.064, 12.642], [5.299, 1.537, 14.196], [9.286, 8.844, 14.738], [6.905, 5.838, 14.873], [5.495, 7.629, 14.285], [3.687, 6.643, 16.793], [0.208, 6.951, 18.97], [7.189, 1.941, 18.441], [8.296, 9.158, 16.203], [7.106, 4.568, 18.983], [2.366, 3.538, 15.596], [8.754, 4.547, 12.014], [8.999, 2.794, 16.484], [5.467, 6.024, 17.208], [7.56, 2.11, 16.718], [0.247, 9.792, 18.951], [3.743, 7.066, 18.673], [2.398, 0.348, 16.961], [6.947, 5.297, 16.405]]}, "run_times": ["melt and quench of 2 cells with the learned potential PET-MAD, 64 runs (169 atoms): 3,159 to 12,857 s each on 4 vCPUs (AMD EPYC, Intel Xeon).", "r²SCAN relaxation, 128 runs (169 atoms): 112 to 1,063 s each on 16 vCPUs (AMD EPYC, Intel Xeon).", "HSE06 single point, 4 runs (169 atoms): 953 to 1,256 s each on 16 vCPUs (AMD EPYC, Intel Xeon)."]}